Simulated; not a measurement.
{"formula": "C11H23N3OS2", "space_group": "P-1", "property": "spin–orbit splittings at the band edges", "method": {"name": "r²SCAN with spin–orbit coupling", "program": "dft", "known_error": "In our tests on 11 semiconductors with no atom heavier than tellurium, r²SCAN's split-off energies were typically 5% under the measured ones (in Carrier and Wei, arXiv:cond-mat/0403409), while its gaps are usually too narrow, and its spin splittings have had only one test against measurement (Sakano et al., arXiv:1205.3005)."}, "notes": ["The bands, and so the gap, were made self-consistent with spin–orbit coupling, with no atom moved.", "The crystal has an inversion, which with time reversal keeps every level twofold, so no band's spins are split.", "Coordinates of k are in the reciprocal axes of the conventional cell.", "The remaining notes are on the crystal's structure and ground state.", "In a crystal of molecules, the gap in r²SCAN+rVV10 was typically 35 to 45% narrower than by G₀W₀ in our tests."], "structure": {"cell": {"a": 7.664, "b": 9.414, "c": 9.45, "alpha": 85.45, "beta": 77.4, "gamma": 85.66}, "sites": [["C", "2i", 0.0053, 0.1997, 0.1767], ["C", "2i", 0.1267, 0.6685, 0.7946], ["C", "2i", 0.1819, 0.9149, 0.6076], ["C", "2i", 0.2358, 0.9451, 0.8499], ["C", "2i", 0.243, 0.7549, 0.2402], ["C", "2i", 0.2451, 0.4418, 0.4258], ["C", "2i", 0.2942, 0.4926, 0.2665], ["C", "2i", 0.3259, 0.7899, 0.6], ["C", "2i", 0.349, 0.3514, 0.9122], ["C", "2i", 0.3539, 0.8047, 0.8446], ["C", "2i", 0.4543, 0.3539, 0.7561], ["H", "2i", 0.0101, 0.0207, 0.772], ["H", "2i", 0.0558, 0.1873, 0.061], ["H", "2i", 0.0928, 0.6054, 0.7133], ["H", "2i", 0.0754, 0.8946, 0.5533], ["H", "2i", 0.1163, 0.1997, 0.2316], ["H", "2i", 0.1199, 0.6009, 0.8948], ["H", "2i", 0.1217, 0.282, 0.5361], ["H", "2i", 0.1384, 0.5145, 0.4824], ["H", "2i", 0.1676, 0.9663, 0.9607], ["H", "2i", 0.1793, 0.4903, 0.2165], ["H", "2i", 0.2058, 0.356, 0.9139], ["H", "2i", 0.2364, 0.017, 0.5642], ["H", "2i", 0.3094, 0.7172, 0.5203], ["H", "2i", 0.3116, 0.0367, 0.8009], ["H", "2i", 0.3323, 0.7482, 0.9518], ["H", "2i", 0.3624, 0.4457, 0.4745], ["H", "2i", 0.3762, 0.4439, 0.9651], ["H", "2i", 0.4046, 0.4233, 0.2113], ["H", "2i", 0.3842, 0.2541, 0.9732], ["H", "2i", 0.4115, 0.449, 0.6957], ["H", "2i", 0.4345, 0.2591, 0.7036], ["H", "2i", 0.4608, 0.8284, 0.5678], ["H", "2i", 0.495, 0.8278, 0.8111], ["O", "2i", 0.1887, 0.3008, 0.4361], ["N", "2i", 0.0964, 0.9288, 0.7646], ["N", "2i", 0.311, 0.7111, 0.7419], ["N", "2i", 0.3536, 0.6377, 0.2513], ["S", "2i", 0.0216, 0.7336, 0.2347], ["S", "2i", 0.3201, 0.9214, 0.2276]], "relaxed_in": "r²SCAN+rVV10", "starting_structure": "a measured one from the Crystallography Open Database"}, "values": {"r²SCAN_gap_without_the_coupling_eV": 3.14, "r²SCAN_gap_with_the_coupling_eV": 3.14, "valence_top_at": "zone-boundary point k = (0, 0, 0.5)", "conduction_bottom_at": "near k = (0.08, −0.37, 0.29)", "valence_spin_splitting_meV": 0, "valence_spin_splitting_coefficient_α_eV_Å": 0, "conduction_spin_splitting_meV": 0, "conduction_spin_splitting_coefficient_α_eV_Å": 0}, "ground_state": {"method": "r²SCAN+rVV10", "program": "dft", "energy_above_hull_meV_per_atom": 150, "magnetic_order": "none"}, "notes_on_the_results": {"notes": ["Without the coupling, neither edge is a threefold level that lies clear of the other bands, so no split-off energy is given."]}, "run_times": {"this_property": ["r²SCAN single point, 2 runs (80 atoms): 13 s (3×3×3 k-mesh) and 35 s (60 k-points) on 16 vCPUs (Intel Xeon).", "r²SCAN single point with band energies, 3 runs (80 atoms, 3×3×3 k-mesh): from 16 s (bands at 15 k-points) to 82 s (bands at 95 k-points) on 16 vCPUs (Intel Xeon), summing to 2.4 min.", "r²SCAN+SOC single point with band energies (80 atoms, 3×3×3 k-mesh, with a search for the band edges over many further k-points): 57 s on 16 vCPUs (Intel Xeon).", "Together these used 67 vCPU-minutes."]}}